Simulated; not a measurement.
{"material": "amorphous Sc₂Ti₂O₇ on GaN", "family": "amorphous insulators on GaN and silicon carbide", "design": {"channel": "GaN", "host": "Ti", "guest": "Sc", "share": 0.5, "nitrogen": 0}, "what": "one cell of amorphous Sc₂Ti₂O₇", "formula": "Sc20Ti20O70", "method": "Quenched from the melt with the learned potential PET-MAD, which also gave the vibrations, and relaxed with its cell in r²SCAN (our DFT code). The gap with vibrations is from one snapshot, so its difference from the gap at rest is noisy. A gap is at Γ. It passes over one filled level for every 20 anions, and up to as many empty ones that are spread over fewer than ten atoms. The optical permittivity is from r²SCAN in VASP.", "check_against_measurements": {"summary": "Barriers for holes were compared with 18 photoemission values from three groups, mostly of simple oxides on GaN. A change of insulator within one group's values was 0.63 eV off, against 1.03 eV for predicting no change, but among the metal oxides alone it was hardly better than predicting no change. Barriers for electrons failed the same check (1.6 eV off, no better than no change), and oxynitrides, the interface's own dipole and the other properties are unchecked.", "properties": {"barrier for holes": {"bar": "missed, with an error in a change of 0.63 eV, where 0.5 was allowed and predicting no change gives 1.03", "least_change_taken_as_resolved": "0.65 eV"}}, "failed": {"barrier for electrons": "an error in a change of 1.63 eV, against a bar of 0.50 and 1.60 for predicting no change"}}, "known_limit": "Against 12 measured cases on GaN and SiC, ten of this method's conduction edges were within about 0.8 eV, as often high as low. MgO's was about 3 eV too low, and that of an oxide of Al and Ti 1.5 eV too high. So a change in the barrier for electrons between insulators was no better than predicting none.", "caveats": ["By our own rule, a cell is partly crystallised if its cations' strongest Bragg peak is over half a perfect crystal's. Glassy ones have 0.15 to 0.4 of it, and some lie between.", "The hybrid's gaps of these glasses can miss those of real films by about 2 eV either way. Silica's is 9.9 eV against a measured 8.9 (Afanas'ev and Stesmans, 2000), and MgO's barriers on GaN are 2.3 eV for holes and 0.1 for electrons, against a measured 1.2 and 2.8 (Supardan and colleagues, 2019)."], "quench_ps": 14.4, "partly_crystallised": false, "density_g_cm3": 3.539, "optical_permittivity_zz": 4.456, "gap_ev": {"r2scan": 3.778, "hse06": 5.0, "dielectric_dependent_pbe0": 5.516, "dielectric_dependent_pbe0_with_vibrations": 5.064}, "cations": {"Sc": {"anions_around": 5.85, "median_bond_angstrom": 2.109}, "Ti": {"anions_around": 5.35, "median_bond_angstrom": 1.912}}, "largest_force_left_ev_angstrom": 0.035, "structure_from_learned_potential": {"lattice_angstrom": [[11.209, 0.0, 0.0], [0.0, 11.209, 0.0], [0.0, 0.0, 11.209]], "sites_fractional": [["O", 0.6868, 0.0613, 0.9815], ["O", 0.3642, 0.7462, 0.8975], ["O", 0.1011, 0.6848, 0.6979], ["O", 0.4218, 0.5552, 0.0535], ["O", 0.7791, 0.8302, 0.0091], ["Sc", 0.1828, 0.2277, 0.6746], ["O", 0.6333, 0.9045, 0.1895], ["O", 0.3193, 0.8116, 0.1583], ["O", 0.8332, 0.4837, 0.4114], ["Ti", 0.197, 0.3675, 0.1845], ["O", 0.1311, 0.9076, 0.9249], ["Sc", 0.9478, 0.8774, 0.9762], ["O", 0.7404, 0.6342, 0.1939], ["O", 0.4184, 0.0254, 0.6625], ["Sc", 0.8069, 0.1131, 0.8617], ["O", 0.8678, 0.7311, 0.605], ["Sc", 0.6779, 0.3299, 0.3116], ["Ti", 0.7047, 0.574, 0.4689], ["Sc", 0.9912, 0.3986, 0.4742], ["Ti", 0.1267, 0.5849, 0.313], ["Sc", 0.9333, 0.627, 0.7591], ["O", 0.5682, 0.3617, 0.6825], ["O", 0.4442, 0.0619, 0.2206], ["Sc", 0.8067, 0.8545, 0.474], ["O", 0.3391, 0.327, 0.0887], ["O", 0.0815, 0.9125, 0.579], ["O", 0.016, 0.8598, 0.1373], ["O", 0.1631, 0.7474, 0.3512], ["O", 0.2686, 0.8521, 0.7325], ["O", 0.5597, 0.0862, 0.4806], ["O", 0.0954, 0.4003, 0.0694], ["Sc", 0.3448, 0.7983, 0.3449], ["O", 0.951, 0.8107, 0.3849], ["O", 0.6761, 0.1354, 0.7154], ["O", 0.8564, 0.5091, 0.0409], ["O", 0.6016, 0.8723, 0.8456], ["Ti", 0.6315, 0.9161, 0.0089], ["Ti", 0.1217, 0.0683, 0.9199], ["Ti", 0.707, 0.099, 0.5585], ["O", 0.9335, 0.1694, 0.7331], ["Ti", 0.0536, 0.5548, 0.0059], ["O", 0.48, 0.6789, 0.2628], ["O", 0.5071, 0.8861, 0.3845], ["O", 0.8706, 0.0296, 0.5454], ["O", 0.8461, 0.4611, 0.6938], ["Ti", 0.4201, 0.4131, 0.6278], ["O", 0.1364, 0.0585, 0.7421], ["Sc", 0.4992, 0.1905, 0.7489], ["Ti", 0.625, 0.7426, 0.2404], ["O", 0.7552, 0.2303, 0.4669], ["O", 0.1838, 0.2358, 0.871], ["O", 0.6751, 0.161, 0.2592], ["O", 0.8873, 0.9445, 0.789], ["Ti", 0.1349, 0.1263, 0.3707], ["Sc", 0.6822, 0.4826, 0.7562], ["O", 0.4914, 0.7936, 0.6553], ["Ti", 0.3249, 0.2205, 0.9519], ["Ti", 0.4865, 0.4142, 0.0293], ["Sc", 0.6667, 0.7724, 0.7091], ["O", 0.02, 0.4901, 0.8558], ["O", 0.2439, 0.0916, 0.0433], ["O", 0.4615, 0.3109, 0.9], ["Ti", 0.5921, 0.0284, 0.3016], ["Ti", 0.3335, 0.9844, 0.1412], ["O", 0.369, 0.5472, 0.6969], ["Ti", 0.0663, 0.8779, 0.2796], ["O", 0.0277, 0.6161, 0.1835], ["O", 0.8168, 0.3474, 0.1991], ["O", 0.0062, 0.0338, 0.3091], ["Ti", 0.7543, 0.3789, 0.0399], ["Sc", 0.339, 0.704, 0.6277], ["O", 0.3895, 0.3992, 0.4737], ["O", 0.7515, 0.6498, 0.82], ["Sc", 0.174, 0.7447, 0.8576], ["O", 0.1996, 0.2285, 0.2679], ["O", 0.3537, 0.6522, 0.4581], ["O", 0.3221, 0.8776, 0.5108], ["Sc", 0.8586, 0.1265, 0.3533], ["Sc", 0.9521, 0.349, 0.7763], ["Ti", 0.9718, 0.0174, 0.6766], ["Sc", 0.4192, 0.5266, 0.3583], ["Sc", 0.0401, 0.7358, 0.5318], ["Sc", 0.4247, 0.9111, 0.8278], ["O", 0.3496, 0.2759, 0.6848], ["O", 0.8123, 0.2932, 0.9136], ["O", 0.1916, 0.6217, 0.9911], ["O", 0.2219, 0.9727, 0.2853], ["Sc", 0.8856, 0.5147, 0.2293], ["O", 0.7452, 0.9881, 0.3739], ["O", 0.9849, 0.707, 0.9184], ["Ti", 0.4107, 0.7216, 0.0474], ["O", 0.0076, 0.2236, 0.4197], ["O", 0.0676, 0.5685, 0.4687], ["O", 0.642, 0.4744, 0.9467], ["O", 0.2074, 0.1172, 0.5239], ["Sc", 0.7372, 0.6544, 0.0034], ["O", 0.971, 0.0742, 0.9669], ["O", 0.4502, 0.9245, 0.0195], ["O", 0.6677, 0.9159, 0.5908], ["O", 0.5989, 0.3663, 0.1397], ["Ti", 0.4989, 0.9307, 0.5459], ["O", 0.4005, 0.0983, 0.8717], ["O", 0.2644, 0.5067, 0.2574], ["Ti", 0.2343, 0.9664, 0.6154], ["O", 0.6428, 0.5959, 0.6173], ["O", 0.6948, 0.7227, 0.4024], ["O", 0.5985, 0.4832, 0.3875], ["O", 0.0524, 0.4266, 0.3012], ["O", 0.5786, 0.7294, 0.0564], ["O", 0.0685, 0.3521, 0.6338]]}, "structure_after_r2scan": {"lattice_angstrom": [[11.111, 0.337, 0.012], [0.337, 11.299, -0.062], [0.012, -0.062, 11.134]], "sites_fractional": [["O", 0.6652, 0.0814, 0.9763], ["O", 0.3759, 0.746, 0.897], ["O", 0.0756, 0.6814, 0.723], ["O", 0.4217, 0.5604, 0.0535], ["O", 0.7799, 0.8575, 0.0063], ["Sc", 0.1984, 0.2114, 0.6711], ["O", 0.6352, 0.9179, 0.1882], ["O", 0.3226, 0.8195, 0.1484], ["O", 0.8627, 0.5096, 0.4325], ["Ti", 0.1978, 0.3596, 0.1961], ["O", 0.1334, 0.8983, 0.9197], ["Sc", 0.9522, 0.8764, 0.9776], ["O", 0.7638, 0.6651, 0.2009], ["O", 0.3954, 0.0141, 0.6566], ["Sc", 0.8029, 0.1147, 0.8679], ["O", 0.8493, 0.7278, 0.6096], ["Sc", 0.6348, 0.3307, 0.3334], ["Ti", 0.7215, 0.5952, 0.4756], ["Sc", 0.0084, 0.4024, 0.483], ["Ti", 0.1343, 0.584, 0.3168], ["Sc", 0.9226, 0.6114, 0.7802], ["O", 0.57, 0.3613, 0.6804], ["O", 0.4288, 0.0626, 0.2248], ["Sc", 0.8084, 0.8704, 0.4714], ["O", 0.3399, 0.3193, 0.0914], ["O", 0.0762, 0.897, 0.5862], ["O", 0.0146, 0.8522, 0.1411], ["O", 0.1749, 0.7412, 0.327], ["O", 0.2729, 0.8235, 0.716], ["O", 0.5462, 0.089, 0.4813], ["O", 0.0988, 0.3947, 0.0774], ["Sc", 0.3493, 0.7971, 0.3324], ["O", 0.959, 0.8056, 0.3957], ["O", 0.6729, 0.1383, 0.7164], ["O", 0.8362, 0.4976, 0.0575], ["O", 0.5998, 0.8865, 0.8407], ["Ti", 0.6248, 0.9344, 0.0041], ["Ti", 0.1172, 0.0626, 0.9166], ["Ti", 0.7021, 0.1032, 0.5548], ["O", 0.9369, 0.1628, 0.7475], ["Ti", 0.0551, 0.5538, 0.0188], ["O", 0.4904, 0.6902, 0.2407], ["O", 0.5104, 0.8867, 0.3779], ["O", 0.865, 0.0305, 0.5594], ["O", 0.8479, 0.4505, 0.7161], ["Ti", 0.4389, 0.4004, 0.5901], ["O", 0.1452, 0.0464, 0.7415], ["Sc", 0.498, 0.2028, 0.7555], ["Ti", 0.6345, 0.7619, 0.2457], ["O", 0.7374, 0.2361, 0.4661], ["O", 0.1654, 0.2366, 0.8628], ["O", 0.6482, 0.17, 0.2539], ["O", 0.8891, 0.9409, 0.7939], ["Ti", 0.1186, 0.1222, 0.3681], ["Sc", 0.6779, 0.4825, 0.7618], ["O", 0.5036, 0.796, 0.6499], ["Ti", 0.3092, 0.2271, 0.949], ["Ti", 0.4776, 0.4131, 0.0285], ["Sc", 0.6765, 0.7753, 0.7085], ["O", 0.0189, 0.4835, 0.8712], ["O", 0.2315, 0.0946, 0.0386], ["O", 0.4313, 0.3198, 0.8881], ["Ti", 0.5814, 0.0387, 0.304], ["Ti", 0.3241, 0.9888, 0.1394], ["O", 0.3719, 0.5316, 0.6572], ["Ti", 0.0623, 0.8762, 0.2839], ["O", 0.0213, 0.6036, 0.1897], ["O", 0.8045, 0.3361, 0.2238], ["O", 0.9892, 0.0356, 0.3094], ["Ti", 0.7476, 0.3701, 0.0546], ["Sc", 0.3705, 0.6965, 0.6038], ["O", 0.4704, 0.3828, 0.4247], ["O", 0.7383, 0.6452, 0.8319], ["Sc", 0.1911, 0.7358, 0.8529], ["O", 0.1972, 0.2178, 0.2718], ["O", 0.3797, 0.6438, 0.4332], ["O", 0.3256, 0.8645, 0.5012], ["Sc", 0.8441, 0.1564, 0.33], ["Sc", 0.9679, 0.336, 0.7948], ["Ti", 0.9722, 0.0123, 0.6822], ["Sc", 0.4489, 0.5314, 0.3157], ["Sc", 0.0274, 0.725, 0.554], ["Sc", 0.4211, 0.9094, 0.8221], ["O", 0.3619, 0.271, 0.6443], ["O", 0.827, 0.2823, 0.9373], ["O", 0.1875, 0.6187, 0.9872], ["O", 0.2102, 0.97, 0.2831], ["Sc", 0.8818, 0.5041, 0.2432], ["O", 0.7438, 0.0102, 0.378], ["O", 0.9492, 0.6913, 0.9495], ["Ti", 0.4301, 0.7269, 0.0494], ["O", 0.9917, 0.2316, 0.413], ["O", 0.0958, 0.5705, 0.4791], ["O", 0.6282, 0.4334, 0.9416], ["O", 0.189, 0.1005, 0.5198], ["Sc", 0.7673, 0.6777, 0.0138], ["O", 0.9693, 0.0665, 0.9764], ["O", 0.4449, 0.9364, 0.0138], ["O", 0.6653, 0.9244, 0.59], ["O", 0.5761, 0.3873, 0.1592], ["Ti", 0.4987, 0.9335, 0.5406], ["O", 0.3889, 0.1069, 0.8618], ["O", 0.2722, 0.4965, 0.2618], ["Ti", 0.2314, 0.9492, 0.6103], ["O", 0.6428, 0.5952, 0.6192], ["O", 0.6986, 0.7432, 0.4082], ["O", 0.6358, 0.5159, 0.3672], ["O", 0.0625, 0.4243, 0.3098], ["O", 0.5937, 0.7419, 0.049], ["O", 0.0764, 0.3376, 0.6398]]}, "run_times": ["r²SCAN and HSE06 on the channel's crystal in our DFT code (4 atoms): 11 s on 16 vCPUs (Intel Xeon).", "melt, quench and vibrations of the glass with PET-MAD, 6 runs (110 atoms): 2,311 to 3,301 s each on 4 vCPUs (AMD EPYC).", "r²SCAN relaxation of the glass in our DFT code, 6 runs (110 atoms): 186 to 826 s each on 16 vCPUs (AMD EPYC, Intel Xeon).", "levels of the glass in our DFT code, once with HSE06 and twice with dielectric-dependent PBE0, 6 runs (110 atoms): 238 to 871 s each on 16 vCPUs (AMD EPYC, Intel Xeon).", "melt and quench of the insulator on the channel with PET-MAD, 10 runs (287 atoms): 750 to 1,687 s each on 16 vCPUs (AMD EPYC, Intel Xeon).", "r²SCAN relaxation of the stack in our DFT code, 10 runs (377 atoms): 358 to 1,179 s each on 16 vCPUs (AMD EPYC, Intel Xeon)."]}